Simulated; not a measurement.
{"formula": "InGeTe3", "space_group": "P2_1/m", "property": "Bader charges", "method": {"name": "r²SCAN+rVV10, with Bader's analysis of the density", "program": "our DFT code", "known_error": "In our tests on over 100 crystals, our DFT code's and VASP's mean charges of an element differed by 0.01 e in the median, and by about 0.3 e at most, in perchlorates, where our DFT code's match a calculation with all the electrons."}, "notes": ["Sites are numbered by element in the order of the structure's list, and are given only where an element's atoms differ by 0.05 e or more.", "A Bader charge is not an oxidation state: in a salt it's usually smaller, and in an alloy it also counts how the atoms share the space.", "Our own script averages the atoms' charges, and gives any maximum of the density on a bond between two like atoms of a non-metal or metalloid to those atoms.", "Electrons between the atoms, as in an electride, count as an atom's unless the density has a maximum there.", "The values leave out spin–orbit coupling."], "values": {"mean_charges_e": {"In": 0.79, "Ge": 0.44, "Te": -0.41}, "charges_of_unlike_sites_e": {"Te1": -0.29, "Te2": -0.53, "Te3": -0.41}, "mean_basin_volumes_Å3": {"In": 23.9, "Ge": 18.6, "Te": 37.3}}, "structure": {"cell": {"a": 5.653, "b": 4.275, "c": 12.799, "beta": 93.37}, "sites": [["In", "2e", 0.0258, 0.25, 0.3803], ["Ge", "2e", 0.7533, 0.25, 0.9431], ["Te", "2e", 0.2368, 0.25, 0.907], ["Te", "2e", 0.2875, 0.25, 0.5827], ["Te", "2e", 0.3155, 0.25, 0.2147]], "relaxed_in": "r²SCAN+rVV10", "starting_structure": "a calculated one from the Alexandria database"}, "ground_state": {"method": "r²SCAN+rVV10", "program": "our DFT code", "energy_above_hull_meV_per_atom": 109, "magnetic_order": "none"}, "notes_on_the_results": {"notes": ["The remaining notes are on the crystal's structure and ground state.", "The crystal lies 109 meV per atom above another structure of this formula, one built by analogy with a form of InSiTe₃, in space group P-31m."]}, "run_times": {"this_property": ["Our DFT code, r²SCAN+rVV10 single point with Bader charges (10 atoms, 288 k-points): 17 s on 16 vCPUs (AMD EPYC)."]}}